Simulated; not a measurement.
{"formula": "LiNiPa2S5", "space_group": "Cmc2_1", "property": "Bader charges", "method": {"name": "r²SCAN, with Bader's analysis of the density", "program": "our DFT code", "known_error": "In our tests on over 100 crystals, our DFT code's and VASP's mean charges of an element differed by 0.01 e in the median, and by about 0.3 e at most, in perchlorates, where our DFT code's match a calculation with all the electrons."}, "notes": ["Sites are numbered by element in the order of the structure's list, and are given only where an element's atoms differ by 0.05 e or more.", "A Bader charge is not an oxidation state: in a salt it's usually smaller, and in an alloy it also counts how the atoms share the space.", "Our own script averages the atoms' charges, and gives any maximum of the density on a bond between two like atoms of a non-metal or metalloid to those atoms.", "Electrons between the atoms, as in an electride, count as an atom's unless the density has a maximum there.", "The values leave out spin–orbit coupling.", "The remaining notes are on the crystal's structure and ground state.", "Few compounds of Pa have been made, so a missing competing phase is likelier than usual.", "A partly filled 5f shell has several states in r²SCAN, and a calculation can end in one that is up to 0.1 eV per atom above the lowest, with another gap and another ranking of the magnetic orders.", "r²SCAN puts the filled 5f levels of protactinium too high and the empty ones too low, which can close a gap, and then makes its magnetic order unreliable.", "r²SCAN can give a metal moments that are too large, or that the real one lacks, and can choose the wrong order."], "caution": "The crystal's structure or ground state is in some doubt; see the notes after the results.", "structure": {"cell": {"a": 3.729, "b": 15.636, "c": 11.361}, "sites": [["Li", "4a", 0, 0.1712, 0], ["Ni", "4a", 0, 0.4534, 0.3803], ["Pa", "4a", 0, 0.1202, 0.3146], ["Pa", "4a", 0, 0.1233, 0.6686], ["S", "4a", 0, 0.0085, 0.9739], ["S", "4a", 0, 0.3044, 0.6595], ["S", "4a", 0, 0.3153, 0.328], ["S", "4a", 0, 0.3325, 0.9911], ["S", "4a", 0, 0.4944, 0.7064]], "relaxed_in": "r²SCAN", "starting_structure": "a calculated one from the Alexandria database"}, "values": {"mean_charges_e": {"Li": 0.9, "Ni": 0.33, "Pa": 2.15, "S": -1.11}, "charges_of_unlike_sites_e": {"S1": -0.98, "S2": -1.16, "S3": -1.12, "S4": -1.2, "S5": -1.06}, "mean_basin_volumes_Å3": {"Li": 3.6, "Ni": 12.0, "Pa": 18.8, "S": 22.5}}, "ground_state": {"method": "r²SCAN", "program": "our DFT code", "energy_above_hull_meV_per_atom": 42, "magnetic_order": "ferromagnetic"}, "notes_on_the_results": {"notes": ["The remaining notes are on the crystal's structure and ground state.", "The ground state's moments on protactinium are the spins alone, without the orbital moments that spin–orbit coupling brings. The real moments on protactinium, and their order, may be quite different, or they may vanish.", "In its magnetic order, a distortion shifts atoms by up to 0.03 Å, which is averaged out in the structure that is given.", "Spin–orbit coupling takes the ground state's density of states at the Fermi level from 0.47 to 0.61 per eV per atom."]}, "run_times": {"this_property": ["Our DFT code, r²SCAN single point with Bader charges (18 atoms, 320 k-points, spin-polarised): 8.1 min on 16 vCPUs (Intel Xeon)."]}}